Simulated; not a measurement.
{"formula": "Rh2PdSb", "space_group": "P4/mmm", "property": "Mössbauer parameters", "of": {"nucleus": "121Sb"}, "method": {"name": "r²SCAN", "program": "dft", "known_error": "In our tests its isomer shifts missed 16 measured ones by 0.5 mm/s on average, and its quadrupole couplings missed 83 measured ones of various elements, three of them Sb's, by 10% in the median."}, "notes": ["The parameters are for atoms at rest. Velocities are for the γ ray of 37.13 keV. The coupling is eQVzz, for the ground level's tabulated quadrupole moment Q of −543 mb (Stone, IAEA, INDC(NDS)-0833, 2021).", "The isomer shift is against InSb, from the density at the nucleus by a straight line that is fitted to the measured shifts of 16 sites. In our tests that line put InSb itself at +0.47 mm/s, and not at zero. How well it ranks similar crystals hasn't been tested.", "Spin–orbit coupling is left out, which can move the gradients at and beside Sb. In our tests it moved some heavy elements' by next to nothing, and Bi's in Bi₂Se₃ by over half."], "structure": {"cell": {"a": 4.021, "c": 3.821}, "sites": [["Rh", "2e", 0, 0.5, 0.5], ["Pd", "1a", 0, 0, 0], ["Sb", "1c", 0.5, 0.5, 0]], "relaxed_in": "r²SCAN", "starting_structure": "a calculated one from the Alexandria database"}, "values": {"sites": {"Sb": {"isomer_shift_mm_per_s": 1.41, "quadrupole_coupling_mm_per_s": 1.85, "Vzz_1e21_V_per_m2": -4.22, "asymmetry": 0, "Vzz_axis": "along c"}}}, "ground_state": {"method": "r²SCAN", "program": "dft", "energy_above_hull_meV_per_atom": 81, "magnetic_order": "none"}, "notes_on_the_results": {"notes": ["By Löwdin's projections, Sb's valence shell holds 1.58 s and 3.10 p electrons, of which the p orbital along the axis of Vzz holds 1.03 electrons, and the two across it 1.03 each on average. These counts move charge from anions to cations, so they compare only between sites with like neighbours, and to about 0.03 electron. In our tests an imbalance of under 0.2 electron followed the gradient poorly. In a few test crystals an s electron was worth about −19 mm/s of shift, and a p electron +1."]}, "run_times": {"this_property": ["r²SCAN single point with electric field gradients (4 atoms, 15,680 k-points): 25 s on 16 vCPUs (Intel Xeon).", "r²SCAN single point with electric field gradients (4 atoms, 6,000 k-points): 43 s on 4 vCPUs (Intel Xeon).", "r²SCAN single point (4 atoms, 3,528 k-points): 36 s on 4 vCPUs (Intel Xeon).", "Together these used 12 vCPU-minutes."]}}